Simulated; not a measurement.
{"formula": "Ni2PdF6", "space_group": "P4_2/mnm", "property": "Bader charges", "method": {"name": "r²SCAN+U (U = 2.4 eV on Ni), with Bader's analysis of the density", "program": "our DFT code", "known_error": "In our tests on over 100 crystals, our DFT code's and VASP's mean charges of an element differed by 0.01 e in the median, and by about 0.3 e at most, in perchlorates, where our DFT code's match a calculation with all the electrons."}, "notes": ["A Bader charge is not an oxidation state: in a salt it's usually smaller, and in an alloy it also counts how the atoms share the space.", "Our own script averages the atoms' charges, and gives any maximum of the density on a bond between two like atoms of a non-metal or metalloid to those atoms.", "The remaining notes are on the crystal's structure and ground state.", "r²SCAN+U can choose the wrong magnetic order, or give one to a crystal that really has none."], "caution": "The crystal's structure or ground state is in some doubt; see the notes after the results.", "structure": {"cell": {"a": 4.788, "c": 9.483}, "sites": [["Ni", "4e", 0, 0, 0.3327], ["Pd", "2a", 0, 0, 0], ["F", "4f", 0.3166, 0.3166, 0], ["F", "8j", 0.296, 0.296, 0.3226]], "relaxed_in": "r²SCAN+U (U = 2.4 eV on Ni)", "starting_structure": "a calculated one from the Alexandria database"}, "values": {"mean_charges_e": {"Ni": 1.51, "Pd": 1.34, "F": -0.73}, "mean_basin_volumes_Å3": {"Ni": 8.9, "Pd": 14.6, "F": 12.7}}, "ground_state": {"method": "r²SCAN+U", "program": "our DFT code", "energy_above_hull_meV_per_atom": 16, "magnetic_order": "antiferromagnetic"}, "notes_on_the_results": {"notes": ["The remaining notes are on the crystal's structure and ground state.", "The crystal has moments on Pd, which has no U, and in our tests on such compounds the gap in r²SCAN+U was typically a third of HSE06's."]}, "run_times": {"this_property": ["Our DFT code, r²SCAN+U single point with Bader charges (18 atoms, 192 k-points, spin-polarised): 32 s on 16 vCPUs (AMD EPYC)."]}}